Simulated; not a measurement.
{"formula": "Sr2Ag4SnBi3", "space_group": "P-4m2", "property": "optical response and colour of a metal", "method": {"name": "r²SCAN+rVV10", "program": "dft", "known_error": "In our tests on 21 metals, its reflectance near 633 nm missed the measured one by 4 percentage points in the median, but by 19 to 28 in copper, TiN and AuAl₂, and in an earlier test by 38 in VN."}, "notes": ["The spectrum is that of independent particles, without local fields or spin–orbit coupling. The free electrons' damping isn't calculated, but taken as 0.1 eV. The transitions between bands are smeared by 0.1 eV, and their lifetimes, which would smooth peaks and dips, are left out.", "A reflectance is a flat surface's at normal incidence, and the colour is that of its mirror reflection in daylight. They and ε are means over polarisations. The film is free-standing and has that mean ε, and the sunlight is AM1.5G. The sphere is far smaller than the wavelength, and a value for a range is a mean over photon energy. The dip is the lowest clear local minimum from 390 to 750 nm, and its place is only rough.", "r²SCAN+rVV10 puts the filled d bands of Ag too high, so any transitions from them begin too low, in a true metal by some tenths of an eV.", "The lowest plasmon is taken as the first energy at which ε₁ rises through zero with an ε₂ under 2, or under 5 if that zero is sharp. The strongest peak of energy loss can lie far higher. Over 8 eV ε₁ often grazes zero, so the plasmon can be many eV wide, and another zero could have counted. Its energy hasn't been tested against measurement."], "values": {"unscreened_plasma_energy_of_free_electrons_eV": 3.55, "least_unscreened_plasma_energy_over_polarisations_eV": 1.68, "polarisation_of_plasmon_and_onset": "across c", "lowest_plasmon_eV": 11.26, "interband_onset_eV": null, "reflectance_percent": {"450 nm": 43, "550 nm": 41, "633 nm": 42, "650 nm": 43}, "permittivity_at_633_nm": {"ε1": 3.5, "ε2": 14}, "dip_in_reflectance": {"wavelength_nm": 580, "reflectance_percent": 40}, "interband_ε2": {"0.5 eV": 51, "0.75 eV": 25, "1 eV": 16, "1.25 eV": 10, "1.5 eV": 9.8, "2 eV": 14, "3 eV": 15, "5 eV": 5.7}, "colour_CIELAB": {"L*": 70, "a*": 0, "b*": -2, "C*": 2}, "sunlight_absorbed_by_an_opaque_piece_percent": 46, "daylight_through_a_10_nm_film_percent": 32, "width_of_hyperbolic_range_eV": 0.39, "absorption_of_a_small_sphere_in_water_um2_per_um3": {"400 to 700 nm": 16, "700 to 1350 nm": 8.6}, "mean_interband_ε2_from_800_to_2500_nm": 19}, "structure": {"cell": {"a": 4.687, "c": 12.326}, "sites": [["Sr", "2g", 0, 0.5, 0.2423], ["Ag", "1a", 0, 0, 0], ["Ag", "1b", 0.5, 0.5, 0], ["Ag", "2g", 0, 0.5, 0.6382], ["Sn", "1c", 0.5, 0.5, 0.5], ["Bi", "1d", 0, 0, 0.5], ["Bi", "2g", 0, 0.5, 0.8622]], "relaxed_in": "r²SCAN+rVV10", "starting_structure": "a calculated one from the Alexandria database"}, "ground_state": {"method": "r²SCAN+rVV10", "program": "dft", "energy_above_hull_meV_per_atom": 58, "magnetic_order": "none"}, "notes_on_the_results": {"notes": ["The free electrons' plasma energy is 3.55 eV (4.2 across c and 1.7 along c). The plasmon is given for light polarised across c, where the crystal conducts best. That polarisation's ε₁ first rises through zero at 1.89 eV, but with an ε₂ of 7.7 that is too damped to count as a plasmon. The lowest zero that is sharp, or has little loss, is the plasmon at 11.26 eV.", "Up to 8 eV, the mean ε₂ of the transitions between bands has a local peak of 15 at 3.0 eV. For light polarised across c, the ε₂ of the transitions between bands is already over 1 at 0.3 eV, the lowest energy that is looked at, so no onset is given. A clear window, in which it stays under 1 just above the plasmon, is looked for only where the plasmon lies under 5 eV.", "At 633 nm, by axis, ε is 0.76 + 7.5i across c and 8.8 + 27i along c. Depending on the polarisation, it reflects 35% across c and 54% along c, a contrast of 19 points.", "Between 0.5 and 5 eV, a small sphere of it in water absorbs with its most prominent peak at 1.82 eV, where its cross-section for each volume is 17 μm² per μm³ and ε is −0.84 + 7.8i for the polarisation that absorbs most. By 5 eV that cross-section has risen further, to 93. The sphere's plasmon needs ε₁ near −3.5 and a small ε₂.", "From 1.04 eV to 1.43 eV the crystal is hyperbolic: ε₁ is negative for one polarisation and positive for another, and in both larger in size than ε₂. The loss matters least at 1.24 eV, where ε is −15 + 11i across c and 17 + 12i along c. Its lower end is set by the positive ε₁, and just beyond it ε is 13 + 13i along c. Its upper end is set by the negative ε₁, and just beyond it ε is −7.9 + 7.9i across c.", "The remaining notes are on the crystal's structure and ground state.", "Spin–orbit coupling takes the ground state's density of states at the Fermi level from 0.28 to 0.22 per eV per atom."]}, "run_times": {"this_property": ["r²SCAN+rVV10 single point with independent-particle optics (10 atoms, 256 k-points, 128-point k-mesh for the optics, 163 bands, k·p interpolation between the k-points): 2.4 min on 4 vCPUs (AMD EPYC)."]}}